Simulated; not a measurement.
{"material": "amorphous Sb₃₆As₁₄Se₅₀", "nominal_atomic_percent": {"As": 14.0, "Sb": 36.0, "Se": 50.0}, "how_its_cells_were_made": "A learned potential (a NEP) cooled 6 melts of about 100 atoms (starting temperature 1200 K) at 0.7 K/ps, under 0.3 GPa, and another, PET-MAD, annealed them. VASP, in r²SCAN+rVV10 without spin, then relaxed each glass's atoms and volume at 0 K. The melts were cooled under a load, which was chosen to bring six trial glasses near their measured densities. So fast a quench leaves more disorder than a real glass has, and the composition may really crystallise or unmix.", "cell": "Number 2 of 6. One cell's values scatter about the glass's.", "atoms_in_the_cell": {"As": 14, "Sb": 36, "Se": 50}, "structure": {"method": "A learned potential's quench, last relaxed in r²SCAN+rVV10 by our DFT code.", "cubic_cell_side_angstrom": 14.521, "positions_angstrom": {"As": [[5.14, 1.66, 6.75], [10.79, 8.75, 11.65], [6.82, 4.34, 4.42], [11.6, 5.63, 12.53], [10.38, 6.54, 10.58], [8.3, 5.67, 11.57], [4.4, 5.44, 12.04], [4.92, 1.62, 4.31], [7.05, 7.81, 11.72], [5.39, 6.79, 10.14], [7.23, 5.31, 9.37], [6.12, 3.18, 9.95], [0.32, 7.91, 7.58], [5.5, 7.12, 13.53]], "Sb": [[5.3, 4.39, 6.66], [8.29, 13.77, 7.07], [11.88, 9.43, 5.01], [6.39, 5.41, 0.9], [7.73, 11.19, 1.87], [3.61, 8.81, 5.75], [10.41, 10.93, 10.1], [13.92, 11.28, 2.13], [3.93, 9.55, 13.94], [13.01, 5.69, 1.06], [1.31, 1.99, 11.12], [0.44, 10.73, 12.84], [6.99, 12.21, 10.12], [0.65, 3.28, 6.9], [11.39, 13.29, 4.81], [8.32, 1.66, 10.07], [0.21, 11.57, 6.93], [0.24, 14.02, 14.33], [11.45, 2.45, 11.24], [10.36, 9.04, 14.36], [3.44, 6.54, 3.9], [13.29, 7.71, 12.13], [8.89, 1.86, 2.64], [3.65, 13.75, 12.41], [5.5, 13.56, 4.02], [9.16, 6.84, 6.54], [2.24, 6.07, 0.28], [13.42, 5.91, 5.03], [7.4, 10.36, 5.73], [7.86, 14.17, 14.04], [12.84, 0.03, 8.36], [2.33, 0.99, 4.0], [6.25, 6.8, 3.47], [1.76, 5.66, 10.51], [12.39, 1.72, 1.76], [2.82, 11.7, 9.71]], "Se": [[8.36, 9.99, 8.88], [3.15, 4.31, 5.24], [9.18, 2.16, 12.53], [10.15, 6.47, 14.32], [14.26, 9.86, 8.93], [13.1, 1.5, 13.79], [1.52, 0.86, 6.5], [5.92, 10.3, 3.5], [10.09, 3.39, 9.2], [7.57, 1.74, 6.8], [3.66, 14.2, 9.84], [14.23, 13.78, 2.71], [2.74, 3.47, 9.45], [11.45, 14.43, 10.53], [4.06, 4.29, 0.96], [0.67, 13.1, 11.67], [2.0, 11.47, 0.23], [6.3, 14.47, 11.97], [11.38, 10.9, 2.9], [0.35, 4.23, 12.17], [6.04, 12.38, 0.38], [2.99, 13.0, 3.73], [14.11, 6.13, 9.07], [8.78, 13.23, 4.58], [13.32, 3.34, 4.97], [5.86, 3.56, 12.29], [10.52, 14.42, 1.9], [11.44, 11.41, 6.7], [10.99, 0.74, 6.65], [2.39, 8.82, 12.04], [9.22, 8.55, 4.54], [2.7, 7.7, 7.94], [11.77, 6.55, 3.17], [2.93, 8.27, 1.51], [5.93, 8.56, 6.94], [12.86, 12.11, 14.31], [2.83, 1.52, 13.26], [10.46, 3.43, 1.25], [8.79, 11.78, 11.97], [11.69, 6.55, 6.97], [5.06, 10.65, 10.75], [9.07, 4.66, 5.22], [0.76, 5.04, 2.18], [5.82, 12.84, 6.6], [13.69, 8.1, 0.18], [6.87, 1.53, 1.06], [0.27, 10.02, 4.89], [2.85, 11.72, 7.15], [7.86, 8.95, 0.5], [13.59, 2.44, 8.88]]}}, "density": {"method": "The volume that VASP's r²SCAN+rVV10 gave after the learned potential's quench.", "known_error": "It was about 4% under the measured density in 32 chalcogenide glasses and films.", "g_per_cm3": 5.09}, "thermal_conductivity": {"method": "Calculated by the harmonic theory of Allen and Feldman, in r²SCAN+rVV10 without spin, by our plane-wave PAW DFT code. That relaxed the cell's atoms again at its volume, to 0.003 eV/Å, and found its force constants by perturbation theory, at 300 eV and Γ. They were interpolated to 4×4×4 wavevectors, with the long-ranged forces of the Born charges. A mode's diffusivity sums its couplings to the others by the heat flux, and we gave that sum's delta function a Gaussian's standard deviation of 0.34 meV, which is four spacings of the lower half of the modes. The modes have Bose–Einstein statistics, and the structure is frozen at every temperature. Anharmonicity, the long free paths of sound waves, any electrons' heat and a film's interfaces are left out.", "known_error": "It usually reads low, and it failed its check on changes. For about 35 chalcogenide glasses and films at room temperature, it gave a median of about 0.75 of the measured value, and 0.6 to 1.15 for eight in ten. Most bulk selenides read about 0.7, as did Ge₂Sb₂Te₅, the best-measured film, while one laboratory's films and two Te-rich glasses mostly read high. It followed the changes among bulk Ge–Ga–Se glasses, but among like tellurides it did worse than assuming none. Other temperatures are unchecked, and many such glasses soften or crystallise below 600 K.", "at_300_k_w_per_m_k": 0.158, "along_x_y_and_z_at_300_k_w_per_m_k": [0.177, 0.154, 0.144], "by_temperature_w_per_m_k": {"100 K": 0.142, "150 K": 0.151, "200 K": 0.155, "250 K": 0.157, "300 K": 0.158, "400 K": 0.159, "500 K": 0.16, "600 K": 0.16}}, "dielectric_response": {"method": "Perturbation theory in r²SCAN+rVV10 by our DFT code, on one shifted k-point, with the ions' part from the harmonic modes at Γ. One soft mode can dominate that part in a cell.", "known_error": "These weren't checked against measurements, and defect levels in a quenched cell's gap can inflate them. In 99 chalcogenide cells the electronic constant was a median 6% above that of a method in VASP, and the static one 9%. In this cell, the program warned that the k-points may be too few for this response.", "electronic_dielectric_constant": 10.7, "static_dielectric_constant": 32.6, "mean_born_charges_e": {"As": 0.26, "Sb": 2.79, "Se": -2.08}}, "run_times": ["r²SCAN+rVV10 relaxation, perturbation theory with a field and Allen–Feldman sums in our DFT code (100 atoms): 1,259 s on 16 vCPUs (AMD EPYC)."]}